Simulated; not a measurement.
{"formula": "KCN", "space_group": "Pmmn", "property": "the formation energy and the cohesive energy", "method": {"name": "the RPA on formation and cohesion, starting from the crystal as relaxed in r²SCAN", "program": "VASP 6.6.1", "as_run": ["VASP calculated the energy by the RPA, with exact exchange, on r²SCAN's orbitals, for the structure that r²SCAN relaxed, and moved no atom."], "by_quantity": ["formation energy: RPA"], "in_general": "Exact exchange plus correlation in the random-phase approximation (RPA), on r²SCAN's orbitals, for the relaxed crystal, its elements and most free atoms, without vibrations. It takes metals and magnets. In our tests it missed 41 measured formation enthalpies by 0.05 eV per atom on average, and r²SCAN by 0.07. Twelve light insulators' cohesive energies were 0.1 to 0.4 eV per atom below the measurements in Goldzak et al. (2022). VASP gives the exchange and correlation energies. In a second check, our DFT code repeats them for the crystal and most elements, but no free atom. Our own scripts combine and extrapolate runs with several cutoffs, k-meshes, boxes and frozen cores.", "caveats": ["The error is judged from the changes with the k-mesh and from tests against a second program. It leaves out the RPA's own error.", "The RPA's orbitals, r²SCAN's and not PBEsol's, were chosen here partly because they matched measured energies and volumes slightly better, in tests that may have included this crystal.", "At room temperature it is cubic, with its CN ions oriented at random. This is the ordered orthorhombic form that it takes when cold."]}, "notes": ["VASP calculated the energy by the RPA, with exact exchange, on r²SCAN's orbitals, for the structure that r²SCAN relaxed, and moved no atom.", "The error is judged from the changes with the k-mesh and from tests against a second program. It leaves out the RPA's own error. Between two forms of one formula the elements cancel, which usually leaves an error of 0.01 to 0.025 eV per atom. The calculations went as far as 36 k-points for KCN."], "values": {"formation_energy_by_the_RPA_in_eV_per_atom": -0.44, "cohesive_energy_by_the_RPA_in_eV_per_atom": null}, "structure": {"origin_choice": 2, "cell": {"a": 4.203, "b": 6.08, "c": 5.298}, "sites": [["K", "2a", 0.25, 0.25, 0.2239], ["C", "2b", 0.25, 0.75, 0.3604], ["N", "2b", 0.25, 0.75, 0.1397]], "relaxed_in": "r²SCAN", "starting_structure": "a calculated one from the Materials Cloud three-dimensional crystals database, as copied in the data set Massive Atomic Diversity"}, "notes_on_the_results": {"notes": ["Formation energy by the RPA: −0.44 ± 0.03 eV per atom, from bcc K (space group Im-3m), graphite (space group P6_3/mmc) and N₂ molecules, whose energies were found beforehand. Solid K and C are as r²SCAN+rVV10 relaxed them.", "r²SCAN itself gives a formation energy of −0.377 eV per atom.", "There is no cohesive energy by the RPA, since this set-up has no energy for a free atom of K. r²SCAN itself gives a cohesive energy of 4.79 eV per atom."], "on_the_method": {"uncertainty_of_the_calculation": {"formation energy": "0.03 eV per atom"}}}, "run_times": {"this_calculation": ["Choice of k-meshes: 1 s on 4 vCPUs (AMD EPYC).", "VASP, r²SCAN ground state, 4 runs (6 atoms): from 14 s (18 k-points) to 71 s (432 k-points) on 16 vCPUs, summing to 2.0 min.", "VASP, RPA@r²SCAN total energy with its ground state (6 atoms, 2×2×2 k-mesh, 540 eV cutoff, all bands, 360 eV response cutoff): 30 min on 32 vCPUs (Intel Xeon).", "VASP, RPA@r²SCAN total energy at reduced cutoffs with its ground state, 3 runs (6 atoms, 400 eV cutoff, bands to 220 eV, 150 eV response cutoff): from 85 s (18 k-points) to 5.2 min (36 k-points) on 16 vCPUs (AMD EPYC), summing to 9.0 min.", "Together these used 19 vCPU-hours."]}}